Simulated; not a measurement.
{"formula": "YMgRu", "space_group": "P-62m", "property": "orbital make-up of the electronic states", "method": {"name": "r²SCAN, with Löwdin's projections of the states", "program": "our DFT code", "known_error": "In our tests on 61 crystals, our DFT code and VASP agreed within 0.05 eV on a centre and 1 point on a share nine times in ten, but another choice of orbitals often changes a share by 10 to 60% of itself, and typically moves a centre by 0.1 eV, or by 0.3 for an early metal's d and 0.7 for a metal's p."}, "notes": ["Our DFT code projects the states on free atoms' orbitals, made orthogonal by Löwdin's method, and our own script averages over energy, so counts and shares are approximate.", "A shell's centre is the mean energy of the middle 80% of its filled states, over all its element's atoms, and its marks are the means around their 10% and 90% points. Its count includes its share of the bonds, so a formally empty shell has one too.", "Energies are from the Fermi level, and states are counted down to −12 eV, or −17 for Y 4d. A shell may have gaps between its marks, so its centre is a mean and needn't be a level. Weight in a distant band can pull a mark far out, and the centre too.", "Densities of states are of both spins, and are converged to about 5%, except beside narrow peaks and in dips. Those at the Fermi level are averaged over about 0.1 eV, so beside a steep edge they take in its tail.", "The rest of the states lies in shells that aren't named, such as most elements' outer s, or in no orbital, as between the atoms. Most metals' empty p shells aren't projected on, so their neighbours' counts and shares take in part of that weight.", "The d shell of Y is wide enough to take in part of the neighbours' states, so its weight in the filled states and at the Fermi level can be too high."], "structure": {"cell": {"a": 7.147, "c": 4.124}, "sites": [["Y", "3f", 0.4165, 0, 0], ["Mg", "3g", 0.7592, 0, 0.5], ["Ru", "1a", 0, 0, 0], ["Ru", "2d", "1/3", "2/3", 0.5]], "relaxed_in": "r²SCAN", "starting_structure": "a calculated one from the Open Quantum Materials Database"}, "values": {"filled_shells": {"Y 4d": {"electrons_per_atom": 2.1, "centre_eV": -1.81, "lower_mark_eV": -3.2, "upper_mark_eV": -0.5}, "Ru 4d": {"electrons_per_atom": 7.9, "centre_eV": -1.36, "lower_mark_eV": -2.5, "upper_mark_eV": -0.6}}, "states_at_the_fermi_level_per_eV_per_atom": 0.59, "mean_states_per_eV_per_atom_in_ranges_from_the_fermi_level": {"−1.5 to 0 eV": 1.38, "−0.3 to 0 eV": 0.7, "0 to 0.3 eV": 0.46, "0 to 1.5 eV": 0.58}, "shares_at_the_fermi_level_percent": {"Ru 4d": 43, "Y 4d": 26, "the rest": 30}, "states_at_the_fermi_level_per_eV_per_atom_of_its_element": {"Y 4d": 0.47, "Ru 4d": 0.77}}, "ground_state": {"method": "r²SCAN", "program": "our DFT code", "energy_above_hull_meV_per_atom": 55, "magnetic_order": "none"}, "notes_on_the_results": {"notes": ["Within 1.5 eV of the Fermi level the density of states, per eV and atom and averaged over about 0.1 eV, is highest (2.31) at −0.85 eV. It stays above half of that from −2.08 to −0.63 eV, which reaches beyond those 1.5 eV. Within 1.5 eV of the Fermi level it is lowest (0.28) at +0.55 eV."]}, "run_times": {"this_property": ["Our DFT code, r²SCAN single point with density of states (9 atoms, 324 k-points, 1,936-point k-mesh for the density of states): 20 s on 16 vCPUs (AMD EPYC)."]}}